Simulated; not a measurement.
{"formula": "La2AuTe", "space_group": "Cmcm", "property": "relaxed structure and formation energy", "method": {"name": "r²SCAN+rVV10", "program": "our DFT code"}, "notes": ["A learned potential took the relaxation's first steps, and DFT finished it. No distortion of lower symmetry was looked for, except any that an order of spins or orbitals brings, so the crystal may be unstable against one.", "The values with spin–orbit coupling rest on a further run, with no atom moved. All the others leave it out. In our tests on six compounds, our DFT code and VASP differed by 0.01 eV per atom on average in the coupling's effect on the formation energy.", "The hull is built from a list of measured and predicted phases of these elements, in the same method. Most of those were relaxed by a learned potential and then loosely by DFT, which in a few left the potential's cell as it was.", "In our tests the cohesive energies of 22 transition metals missed by 0.4 eV per atom on average, and a compound carries its elements' errors in proportion.", "The states at the Fermi level are averaged over about 0.1 eV.", "A label such as La1 counts that element's sites, in the structure's order.", "The formation energy is relative to double hcp La, fcc Au and trigonal Te.", "Our list of phases has no other structure of this formula, so none was compared."], "structure": {"cell": {"a": 4.242, "b": 24.281, "c": 4.766}, "sites": [["La", "4c", 0, 0.0587, 0.25], ["La", "4c", 0, 0.3254, 0.25], ["Au", "4c", 0, 0.4576, 0.25], ["Te", "4c", 0, 0.1913, 0.25]], "relaxed_in": "r²SCAN+rVV10", "before_relaxation": {"source": "a calculated one from the Alexandria database", "space_group": "Cmcm", "cell": {"a": 4.234, "b": 24.521, "c": 4.803}, "sites": [["La", "4c", 0, 0.0598, 0.25], ["La", "4c", 0, 0.3232, 0.25], ["Au", "4c", 0, 0.4576, 0.25], ["Te", "4c", 0, 0.1911, 0.25]]}}, "values": {"formation_energy_eV_per_atom": -1.294, "energy_above_hull_meV_per_atom": 61, "cohesive_energy_eV_per_atom": 4.99, "band_gap_eV": 0.0, "states_at_fermi_level_per_eV_per_atom": 0.76, "unenhanced_sommerfeld_coefficient_mJ_per_K2_per_mol_of_atoms": 1.8, "density_g_per_cm3": 8.15, "volume_Å3_per_atom": 30.68, "magnetic_order": "none", "formation_energy_with_spin_orbit_eV_per_atom": -1.305, "band_gap_with_spin_orbit_eV": 0.0, "states_at_fermi_level_with_spin_orbit_per_eV_per_atom": 0.75, "dimensions_of_bonding": 3, "is_polar": false, "nearest_neighbours_Å": {"Au–Au": 3.15, "La–Au": 3.21, "La–Te": 3.22}, "neighbours": {"La1": "6 Au (4 at 3.21 and 2 at 3.24 Å), 1 Te at 3.22 Å and 2 La at 3.71 Å", "La2": "1 Au at 3.21 Å and 5 Te (4 at 3.22 and 1 at 3.26 Å)", "Au": "2 Au at 3.15 Å and 7 La (5 at 3.21 and 2 at 3.24 Å)", "Te": "6 La (5 at 3.22 and 1 at 3.26 Å) [TeLa₆ octahedron, angles 83 to 97°]"}, "lowest_mixture_of_other_formulas": [{"formula": "LaAu", "space_group": "Cmcm", "share_of_atoms": 0.5, "formation_energy_eV_per_atom": -0.87, "structure_is_from": "the Materials Project"}, {"formula": "LaTe", "space_group": "Fm-3m", "share_of_atoms": 0.5, "formation_energy_eV_per_atom": -1.842, "structure_is_from": "the Materials Project"}], "energy_above_that_mixture_meV_per_atom": 61}, "notes_on_the_results": {"notes": ["Through its 1 Te, La1 shares corners with 5 La (La–Te–La 83 to 180°). Through its 5 Te, La2 shares edges with 8 La, and corners with 9 La (La–Te–La 83 to 180°). That count leaves out Au.", "No lower state came from starting with parallel or opposed spins. The first, coarse run had moments, which died in the relaxation."], "on_the_method": {"known_error": "On compounds with a large volume per atom in our tests, it missed measured formation enthalpies by 0.06 eV per atom and volumes by 1.7% on average. Its competing phases and elements may have used any of our builds. Put on one zero, their energies agreed within 0.13 meV per atom in nine of ten, but about one magnetic run in fifty ended in another state."}}, "run_times": {"relaxation_and_ground_state": ["The learned potential PET-MAD, first guess at the structure, which DFT may not use (8 atoms): 12 s on 4 vCPUs (AMD EPYC).", "Our DFT code, r²SCAN+rVV10 single point, 9 runs (8 atoms): from 18 s (160 k-points, light settings) to 58 s (160 k-points, spin-polarised, light settings) on 4 vCPUs (Intel Xeon), summing to 5.2 min.", "Our DFT code, r²SCAN+rVV10 single point, 3 runs: from 14 s (16 atoms, 80 k-points, spin-polarised, light settings) to 75 s (16 atoms, 100 k-points, spin-polarised, light settings) on 16 vCPUs, summing to 1.8 min.", "Our DFT code, r²SCAN+rVV10 relaxation, 2 runs (8 atoms, 160 k-points, spin-polarised, 5 steps): 43 s each on 16 vCPUs (Intel Xeon).", "Our DFT code, r²SCAN+rVV10 single point with band energies (8 atoms, 216 k-points, bands at 177 k-points): 17 s on 16 vCPUs (Intel Xeon).", "Our DFT code, r²SCAN+rVV10 single point with density of states (8 atoms, 100 k-points, 800-point k-mesh for the density of states): 10 s on 16 vCPUs (AMD EPYC).", "Our DFT code, r²SCAN+rVV10+SOC single point with density of states (8 atoms, 100 k-points, 800-point k-mesh for the density of states): 23 s on 16 vCPUs (AMD EPYC).", "Together these used 86 vCPU-minutes."]}}